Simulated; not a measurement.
{"formula": "La3Mo2O10", "space_group": "P1", "property": "magnetic ordering temperature, exchange couplings and magnons", "method": {"name": "r²SCAN+U (U = 2.7 eV on Mo) fit to collinear orders' energies, with a classical Monte Carlo", "program": "The DFT code and UppASD 6.0.2", "known_error": "On oxides and fluorides with a U it was mostly too low, and came within a quarter of the measured ordering temperature for 7 of 9 in our first test but only 1 of 11 in a second, where it gave 0.1 to 2 times the measured one, and it was far too high for a ferromagnetic iodide."}, "notes": ["These values belong to the calculated collinear order, which may well not be the real one, and another order would have others.", "The couplings are from the energies of collinear orders, with the relaxed crystal held. 14 runs were made, in cells of up to 30 atoms. The k-meshes have 24 points.", "The model leaves out anisotropy, which can hold a collinear order against a small gain.", "The Curie–Weiss temperature is much rougher than an ordering temperature, and can have the wrong sign where couplings compete.", "A coupling's neighbours are the number of such pairs that an atom of its first site has, on average.", "With the same couplings, quantum spins S would have mean-field and Curie–Weiss temperatures (S + 1)/S times as large as these classical ones.", "With a U the couplings and magnons may still be too strong. Classical spins order too low, which can hide that in the temperature.", "An element's sites are numbered as they come in the structure.", "The remaining notes are on the crystal's structure and ground state.", "The gap in r²SCAN+U may be too narrow, but a U on Mo or W can also open a gap in a crystal that is really a metal.", "r²SCAN+U can choose the wrong magnetic order, or give one to a crystal that really has none.", "A U can give moments to a compound with one d electron that really has none, as it does the metal SrVO₃, and VO₂, whose ions really pair."], "caution": "Some of these results are doubtful; see the notes after them.", "structure": {"cell": {"a": 5.535, "b": 6.474, "c": 7.045, "alpha": 83.44, "beta": 67.57, "gamma": 67.5}, "sites": [["La", "1a", 0, 0, 0], ["La", "1a", 0.2412, 0.4241, 0.2128], ["La", "1a", 0.6198, 0.216, 0.5926], ["Mo", "1a", 0.4391, 0.853, 0.3791], ["Mo", "1a", 0.8017, 0.5679, 0.8273], ["O", "1a", 0.1057, 0.378, 0.8891], ["O", "1a", 0.1176, 0.0571, 0.3198], ["O", "1a", 0.3618, 0.951, 0.6388], ["O", "1a", 0.3874, 0.5741, 0.4345], ["O", "1a", 0.4368, 0.7031, 0.0108], ["O", "1a", 0.5785, 0.1291, 0.2955], ["O", "1a", 0.666, 0.2957, 0.9007], ["O", "1a", 0.8085, 0.7143, 0.1947], ["O", "1a", 0.8523, 0.498, 0.5741], ["O", "1a", 0.8558, 0.8282, 0.7761]], "relaxed_in": "r²SCAN+U (U = 2.7 eV on Mo)", "starting_structure": "a calculated one from the Alexandria database"}, "values": {"curie_temperature_K": null, "mean_field_temperature_K": null, "curie_weiss_temperature_K": 0.005, "model_keeps_the_order": false, "magnon_bandwidth_meV": null, "mean_spins_with_what_they_induce_μB": {"Mo1": 1.0}, "chief_couplings": [{"pair": "Mo1–Mo1", "distance_Å": 5.53, "neighbours": 2, "J_meV": 0.03}, {"pair": "Mo1–Mo1", "distance_Å": 6.47, "neighbours": 2, "J_meV": -0.05}, {"pair": "Mo1–Mo1", "distance_Å": 6.72, "neighbours": 2, "J_meV": -0.01}, {"pair": "Mo1–Mo1", "distance_Å": 7.04, "neighbours": 2, "J_meV": 0.02}, {"pair": "Mo1–Mo1", "distance_Å": 7.11, "neighbours": 2, "J_meV": 0.01}, {"pair": "Mo1–Mo1", "distance_Å": 8.68, "neighbours": 2, "J_meV": 0.0}, {"pair": "Mo1–Mo1", "distance_Å": 9.01, "neighbours": 2, "J_meV": 0.01}]}, "ground_state": {"method": "r²SCAN+U", "program": "dft", "energy_above_hull_meV_per_atom": 47, "magnetic_order": "ferromagnetic", "kind_of_order_is_decided_in_this_method": false}, "notes_on_the_results": {"notes": ["They are fitted to E = −Σ J e·e over pairs of unit vectors, so a positive J favours parallel spins. There are 7 couplings, out to 9.0 Å, which take in those of longer bonds. They have as many terms as there are energies, so nothing tests the fit. One of the orders lies 0.11 meV per spin below the calculated order.", "All of one atom's couplings add up to: Mo1 0.00 meV.", "Cooled in UppASD, the model ends in another collinear order, 0.11 meV per spin below this order. That gain is 99.4% of the cooled state's energy. In that state the Mo1–Mo1 pairs at 6.47 Å that are parallel in this order have a mean cosine of −1.00, and the Mo1–Mo1 pairs at 6.72 Å that are parallel in this order have a mean cosine of −1.00.", "In a classical Monte Carlo (UppASD) the cooled state orders at 0.62 K, against 0.88 K in mean field. Since that state isn't the collinear order that was calculated, neither of its temperatures is given as a value.", "The remaining notes are on the crystal's structure and ground state.", "Learned potentials relaxed some other structures of this formula and put them higher, and DFT didn't calculate them, so one may still be lower.", "The magnetic order is undecided, since the lowest states are too close to rank with confidence.", "The gap depends on the order: in r²SCAN+U and on the same k-points, another state, with opposed spins and no net moment, has a gap that is 0.07 eV wider."]}, "run_times": {"this_property": ["r²SCAN+U single point, 14 runs (30 atoms, 24 k-points, spin-polarised): 23 to 81 s each on 16 vCPUs, summing to 12 min.", "UppASD, classical Heisenberg Monte Carlo temperature scan with the model's ground state (1 spin and 7 couplings per cell, supercells of some thousands of spins): 21 s on 16 vCPUs (Intel Xeon).", "Together these used 3.4 vCPU-hours."]}}